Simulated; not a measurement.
{"formula": "Se2O5", "space_group": "P2_1/c", "property": "point defect", "of": {"defect": "F on O's site", "site": ["O", "4e", 0.2082, 0.6098, 0.8777]}, "method": {"name": "HSE06 supercell at one k-point, with the atoms held where r²SCAN+rVV10 left them after a search in PBEsol, and corrected for its size", "program": "VASP 6.6.1, with our DFT code for the band gap and the permittivities, and pydefect 0.10.1 for the correction", "known_error": "Twenty donors' levels were 0.13 eV from measured ones on average, but the eight deeper than 0.1 eV were 0.3 off and the worst 1.2."}, "notes": ["Only the nearest neighbours are listed, so longer bonds may be left out.", "The remaining notes are on the crystal's structure and ground state.", "The gap in r²SCAN+rVV10 is typically 20 to 30% too narrow, by our tests."], "caution": "Some of these results are doubtful; see the notes after them.", "values": {"host_band_gap_eV": 4.68, "stable_charges": [1, -1], "transition_levels": [{"charges": "+1/-1", "above_valence_band_eV": 2.04, "below_conduction_band_eV": 2.63}]}, "structure": {"cell": {"a": 4.494, "b": 6.956, "c": 13.59, "beta": 92.37}, "sites": [["Se", "4e", 0.0015, 0.2033, 0.1291], ["Se", "4e", 0.1483, 0.2483, 0.8618], ["O", "4e", 0.2082, 0.6098, 0.8777], ["O", "4e", 0.2073, 0.154, 0.0384], ["O", "4e", 0.2062, 0.7567, 0.6408], ["O", "4e", 0.2332, 0.5167, 0.3446], ["O", "4e", 0.2476, 0.2103, 0.2294]], "relaxed_in": "r²SCAN+rVV10", "starting_structure": "a measured one from the Crystallography Open Database"}, "ground_state": {"method": "r²SCAN+rVV10", "program": "our DFT code", "energy_above_hull_meV_per_atom": 80, "magnetic_order": "none"}, "notes_on_the_results": {"notes": ["Charges from +1 to −1 were calculated, in a supercell of 112 atoms whose images lie 11.4 Å apart. There, at one mean-value k-point, away from Γ, VASP relaxed 13 defect structures with PBEsol, and then, with r²SCAN+rVV10, the best at each charge that the defect held. A relaxation stops, often at its first step in the second functional, once it is predicted to gain under 4 meV more in the first or 8 meV in the second, and that gain is counted. One that runs out of steps may have up to 50 meV left. The size correction (after Kumagai and Oba) uses a static permittivity of 3.0 to 14.2 by axis. Of three sites it is on the one that is lowest at a charge of +1, by 0.04 and 0.07 eV in PBEsol. Its other charges were started only there, and on another site its levels may differ. Of the five sites that O has, only three were calculated.", "VASP then ran HSE06 on four of the defect's structures and on the perfect cell, with the atoms held. Those are the states that were stable in r²SCAN or might become so, and the hybrid hasn't tested any other charge. The valence-band top is the perfect cell's highest level, moved by r²SCAN's step from its k-point to the true top, and the gap of 4.7 eV is HSE06's by our DFT code.", "As the Fermi level rises through the gap, the defect's charge goes from +1 to −1. (+1/−1) lies 2.04 eV above the valence-band top and 2.63 eV below the conduction-band bottom. It takes more than one electron at once (negative U), and there the charge 0 lies 0.65 eV higher.", "Counting from the valence-band top, the study from r²SCAN+rVV10's energies, in the same gap, has (+1/−1) at 1.93 eV.", "At a charge of +1, it has 1 Se at 1.74 Å, where O had 1 Se at 1.61 Å, and lies 0.3 Å off the site. At a charge of −1, it has 1 Se at 1.85 Å, where O had 1 Se at 1.61 Å (of which 1 Se is now 2.59 Å away), and lies 1.3 Å off the site.", "At a charge of +1 at least one starting structure didn't settle, or rearranged the whole cell, and is left out.", "HSE06 often makes so wide a gap too narrow, by a few tenths of an eV or, in the widest, by over 2 eV, so levels may lie further from one edge or both than is given, and one just inside the true gap may be missed.", "The remaining notes are on the crystal's structure and ground state.", "Learned potentials relaxed some other structures of this formula and put them higher, and DFT didn't calculate them, so one may still be lower."]}, "run_times": {"this_property": ["Our DFT code, r²SCAN single point, 2 runs (28 atoms): 18 s (24 k-points) and 27 s (96 k-points) on 4 vCPUs (Intel Xeon 6975P-C).", "Our DFT code, r²SCAN single point with band energies (28 atoms, 24 k-points, bands at 59 k-points): 3 s on one H100 GPU.", "Our DFT code, r²SCAN single point with band energies, 4 runs (28 atoms): from 24 s (24 k-points, bands at 23 k-points) to 48 s (70 k-points, bands at 4 k-points) on 4 vCPUs (Intel Xeon), summing to 2.4 min.", "Our DFT code, HSE06 single point with band energies (28 atoms, 18 k-points, bands at 4 k-points): 2.5 min on 16 vCPUs (AMD EPYC).", "Our DFT code, r²SCAN DFPT Γ-point phonons, permittivity and Born charges with their ground state (28 atoms, 24 k-points, further k-points of its own for the field's response): 80 s on 16 vCPUs (AMD EPYC).", "pydefect, finite-size charge corrections, 26 runs: 2 to 5 s each on 4 vCPUs, summing to 65 s.", "Its runs, timed or not, include those on the perfect crystal, and the semilocal search for the defect's structures."]}}